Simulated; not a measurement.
{"formula": "AgCoS2", "space_group": "R3m", "property": "spontaneous polarisation and its reversal", "method": {"name": "r²SCAN, by the Berry phase along a path from a relaxed non-polar structure, at 0 K", "program": "The DFT code, with our own scripts for that structure, the path, the branch and the barrier", "known_error": "In our tests on 22 ferroelectric phases, the polarisation at 0 K was typically 28% from the one measured at finite temperature and usually too high, by half or more in all five with barriers under 5 meV per atom. At worst it was 6.6 times the measured one in SrBi₂Ta₂O₉ and 3.5 times in Sn₂P₂S₆, or 1.9 and 2.3 times other published values, which we took up only after seeing those misses. No measurement tests the barrier or the field."}, "notes": ["The polarisation is the change from the reference, a non-polar structure halfway to the reversed crystal, on the one branch that the Berry phase follows over 6 points of a path from there to the crystal, which are interpolated and not relaxed. It is the charge that this route carries, and one that moves other atoms, or turns whole molecules, can give another size or the opposite sign.", "The reference was relaxed with its symmetry held, and is given with its own axes, origin and order of sites.", "The ideal field comes from the path's steepest slope of the energy against the polarisation, with the whole crystal turning over at once. Real crystals switch at far lower fields, by moving the walls between domains, if they don't break down first.", "References were sought only in the crystal's primitive cell. An antipolar order that needs a larger cell wasn't tried, and could lie far lower, even below the crystal.", "The remaining notes are on the crystal's structure and ground state.", "r²SCAN puts Cu's and Ag's filled d levels too high, so such a compound's gap is typically 0.6 to 1.1 eV too narrow, and can close."], "caution": "Some of these results are doubtful; see the notes after them.", "values": {"spontaneous_polarisation_μC_per_cm2": 12.3, "switching_barrier_upper_bound_meV_per_atom": 54.7, "polar_well_depth_upper_bound_meV_per_atom": -44.8, "ideal_switching_field_upper_bound_MV_per_cm": 128, "its_components_along_the_axes_μC_per_cm2": {"c": 12.3}, "quanta_between_branches_μC_per_cm2": {"c": 490}, "shifts_along_the_polarisation_Å": {"Ag": 0.25, "Co": 0.03, "S1": -0.08, "S2": 0.08}, "reference_band_gap_eV": 0.62, "reference_energy_above_the_crystal_meV_per_atom": -44.8, "reference_structure": {"space_group": "R-3m", "cell": {"a": 3.349, "c": 21.201}, "sites": [["Ag", "3a", 0, 0, 0], ["Co", "3b", 0, 0, 0.5], ["S", "6c", 0, 0, 0.1125]]}}, "structure": {"cell": {"a": 3.365, "c": 20.04}, "sites": [["Ag", "3a", 0, 0, 0], ["Co", "3a", 0, 0, 0.156], ["S", "3a", 0, 0, 0.4295], ["S", "3a", 0, 0, 0.8791]], "relaxed_in": "r²SCAN", "starting_structure": "a calculated one from the Alexandria database"}, "ground_state": {"method": "r²SCAN", "program": "dft", "energy_above_hull_meV_per_atom": 45, "magnetic_order": "none"}, "notes_on_the_results": {"notes": ["The shifts of the crystal's sites run from the reference to the crystal, and are measured from the mean of the S atoms. The largest shift in any direction is 1.00 Å, of Ag.", "Barrier to reversal: at most 54.7 meV per atom, which is the rise out of the reference, since that lies lower. The crystal needs only 9.9 meV per atom, or less, to fall into it, over a hump at 28% of the way. The points between the two are interpolated and not relaxed, and another route could be easier.", "The path has a gap at every point that was calculated.", "The reference lies below the crystal, so the crystal is at best metastable.", "The remaining notes are on the crystal's structure and ground state.", "The crystal lies 45 meV per atom above another structure of this formula, one from OQMD in space group R-3m."]}, "run_times": {"this_property": ["r²SCAN relaxation, 2 runs (4 atoms, 288 k-points): 13 s (3 steps) and 15 s (8 steps) on 4 vCPUs.", "r²SCAN relaxation (4 atoms, 605 k-points, 2 steps): 6 s on 16 vCPUs (AMD EPYC).", "r²SCAN single point with band energies, 3 runs (4 atoms, 324 k-points): from 9 s (bands at 453 k-points) to 11 s (bands at 40 k-points) on 4 vCPUs, summing to 30 s.", "r²SCAN single point with Berry-phase polarisation, 6 runs (4 atoms, 13×13×13 k-mesh): 18 to 35 s each on 4 vCPUs (AMD EPYC), summing to 3.1 min.", "Together these used 18 vCPU-minutes."]}}